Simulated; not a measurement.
{"formula": "Mg2SnSiP4", "space_group": "I-4", "property": "lattice thermal conductivity", "of": {"temperature_K": 300}, "method": {"name": "the phonons' Boltzmann equation with three-phonon, four-phonon and isotope scattering, and wave-like tunnelling between branches, on forces from r²SCAN", "program": "The DFT code, phono3py 4.13 and FourPhonon 1.3, with our own scripts for the force constants", "known_error": "In our test of r²SCAN near 300 K on 44 crystals that are bonded in three dimensions, it lay typically 13% above single crystals' measured values and 50% above polycrystals', and one in ten was off by a factor of 2."}, "notes": ["Sn and Si are ordered here on sites with like surroundings, over which a real sample may mix them at random. The conductivity is the ordered model's. Scattering by disorder is left out, so the disordered alloy's may be several times lower, above all where it mixes unlike masses.", "The conductivity is a mean over directions, for the perfect lattice as it is at 0 K, whether or not that survives to this temperature.", "The force constants were fitted to the forces in 178 randomly displaced supercells, with Born charges found by perturbation theory with r²SCAN.", "The strongest bonds set the cubic forces' share, which says little of a loosely held atom.", "The carriers' medians are weighted by the heat that each mode carries, and that of the free path needn't be the product of the other two. These medians follow whichever modes still carry the heat, so more scattering can raise them.", "Branches are counted from the lowest at each wavevector.", "The phonons' mesh has 1,210 wavevectors, and a listed mode's share of the heat is that of all its equivalent wavevectors together. The modes nearest Γ also stand for the longer waves that the mesh misses, so their shares, and those of the lowest frequencies, depend on the mesh.", "Tunnelling between branches is in the conductivity, and is left out of the shares of the heat and of the medians.", "The grains' walls are taken to scatter every phonon. The values by axis within one grain have the bulk crystal's tunnelling.", "An element's sites are numbered in the order in which the structure lists them.", "Wavevectors q are in the reciprocal axes of the conventional cell.", "The values leave out spin–orbit coupling.", "The remaining notes are on the crystal's structure and ground state.", "The gap in r²SCAN is typically 20 to 30% too narrow, by our tests."], "structure": {"cell": {"a": 5.8, "c": 10.888}, "sites": [["Mg", "2a", 0, 0, 0], ["Mg", "2c", 0, 0.5, 0.25], ["Sn", "2b", 0, 0, 0.5], ["Si", "2d", 0, 0.5, 0.75], ["P", "8g", 0.2287, 0.273, 0.8661]], "relaxed_in": "r²SCAN", "starting_structure": "a calculated one from the Open Quantum Materials Database"}, "values": {"conductivity_W_per_m_K": 17, "conductivity_by_axis_W_per_m_K": {"a": 17, "b": 17, "c": 17}, "isotopically_pure_conductivity_W_per_m_K": 18, "conductivity_in_100_nm_grains_W_per_m_K": 6.8, "conductivity_by_axis_within_one_100_nm_grain_W_per_m_K": {"a": 7.2, "b": 7.2, "c": 6.1}, "frequency_below_which_heat_is_carried_in_100_nm_grains_cm-1": {"50%": 76, "90%": 215}, "percent_of_heat_by_the_lowest_three_branches_in_100_nm_grains": 59, "lattice_thermal_diffusivity_mm2_per_s": 11, "isochoric_heat_capacity_MJ_per_m3_K": 1.55, "heat_carriers": {"median_free_path_nm": 220, "median_speed_km_per_s": 3.1, "median_lifetime_ps": 64, "percent_of_heat_capacity_that_carries_half_the_heat": 0.74}, "frequency_below_which_heat_is_carried_cm-1": {"50%": 51, "90%": 150}, "percent_of_heat_by_frequency_cm-1": {"0 to 25": 15, "25 to 50": 32, "50 to 75": 30, "75 to 100": 5, "100 to 125": 3, "125 to 150": 5, "150 to 175": 3, "175 to 200": 2, "200 to 225": 1, "over 225": 4}, "percent_of_heat_by_branch": {"1": 33, "2": 30, "3": 19, "4": 1, "5": 2, "6": 2, "7 to 24": 13}, "modes_that_carry_the_most_heat": [{"branch": 3, "at": "q = (1/11, 0, 0)", "equivalent_wavevectors": 4, "frequency_cm-1": 31, "speed_km_per_s": 5.8, "lifetime_ps": 160, "percent_of_heat": 4.1}, {"branch": 3, "at": "q = (1/11, 0, 1/5)", "equivalent_wavevectors": 8, "frequency_cm-1": 51, "speed_km_per_s": 5.9, "lifetime_ps": 76, "percent_of_heat": 3.8}, {"branch": 2, "at": "q = (1/11, 0, 0)", "equivalent_wavevectors": 4, "frequency_cm-1": 21, "speed_km_per_s": 3.9, "lifetime_ps": 310, "percent_of_heat": 3.5}, {"branch": 1, "at": "q = (1/11, 0, 0)", "equivalent_wavevectors": 4, "frequency_cm-1": 18, "speed_km_per_s": 3.4, "lifetime_ps": 330, "percent_of_heat": 3.0}, {"branch": 2, "at": "q = (1/11, 0, 1/5)", "equivalent_wavevectors": 8, "frequency_cm-1": 32, "speed_km_per_s": 3.8, "lifetime_ps": 130, "percent_of_heat": 2.8}, {"branch": 1, "at": "q = (1/11, 0, 1/5)", "equivalent_wavevectors": 8, "frequency_cm-1": 21, "speed_km_per_s": 2.6, "lifetime_ps": 250, "percent_of_heat": 2.5}, {"branch": 2, "at": "q = (1/11, 1/11, 1/5)", "equivalent_wavevectors": 8, "frequency_cm-1": 32, "speed_km_per_s": 3.1, "lifetime_ps": 160, "percent_of_heat": 2.0}, {"branch": 1, "at": "q = (1/11, 1/11, 0)", "equivalent_wavevectors": 4, "frequency_cm-1": 22, "speed_km_per_s": 2.9, "lifetime_ps": 340, "percent_of_heat": 1.9}], "heat_capacity_weighted_anharmonic_linewidth_percent_of_frequency": 0.6, "cubic_forces_at_classical_thermal_displacements_percent_of_harmonic": 17, "four_phonon_percent_of_heat_carrying_phonons_scattering": 6, "tunnelling_percent_of_conductivity": 1}, "ground_state": {"method": "r²SCAN", "program": "dft", "energy_above_hull_meV_per_atom": 4, "magnetic_order": "none"}, "notes_on_the_results": {"notes": ["The conductivity would be 6% higher without four-phonon scattering, and 1% lower in the relaxation-time approximation.", "Our own correction for the longest sound waves, which phono3py's mesh samples poorly, gives 13% of the conductivity.", "By the fitted force constants, the lowest optical mode at Γ is 111 cm⁻¹, moving the atoms mostly perpendicular to c, with 41% of its kinetic energy on P, 27% on Mg (23% on Mg2) and 26% on Sn; and the lowest mode of the waves that double the cell, at q = (1/2, 0, 1/2), is 70 cm⁻¹, with 58% of its kinetic energy on Sn and 29% on P.", "A separate calculation of its harmonic spectrum, by frozen waves, found no imaginary mode at its own wavevectors."]}, "run_times": {"this_property": ["Drawing of randomly displaced supercells: 1 s on 4 vCPUs (Intel Xeon).", "r²SCAN single point, 100 runs: from 6 s (32 atoms, 12 k-points) to 16 s (40 atoms, 16 k-points) on 16 vCPUs (AMD EPYC), summing to 15 min.", "r²SCAN single point, 82 runs: from 7 s (24 atoms, 9 k-points) to 21 s (40 atoms, 6 k-points) on 4 vCPUs (AMD EPYC), summing to 18 min.", "r²SCAN DFPT permittivity and Born charges with their ground state (8 atoms, 75 k-points, further k-points of its own for the field's response): 15 s on 16 vCPUs (AMD EPYC).", "phono3py and FourPhonon, phonon Boltzmann transport with three-phonon scattering and randomly sampled four-phonon processes, after a fit of force constants to given forces (8 atoms, 1,210 three-phonon q-points): 2.9 min on 16 vCPUs (AMD EPYC).", "Together these used 6.1 vCPU-hours."]}}